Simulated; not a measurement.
{"formula": "Tl3Bi2CrSe6", "space_group": "C2/m", "property": "refractive index and optical absorption", "method": {"name": "r²SCAN+rVV10 by independent particles, moved to HSE06's gap, without excitons, local fields, phonons or spin–orbit coupling", "program": "dft", "known_error": "We have no test on magnets, and in our tests on 54 other crystals with direct gaps over 1.2 eV, it missed the refractive index measured below the gap by 3% on average."}, "notes": ["In a magnet one shift for all transitions is crude, and those within an ion's own shell, which colour many such crystals, are missing. If p, d or f levels of Tl and Bi form a band edge, spin–orbit coupling mixes them, which can brighten a weak or forbidden transition, though not one that parity forbids, and can shrink the spread between polarisations.", "Spin–orbit coupling, which is left out, narrows the band gap by an estimated 0.11 eV, and may move the onsets by as much.", "HSE06 can open a false gap in a magnetic chalcogenide, pnictide or intermetallic compound of V, Cr, Fe, Co or Ni that is really a metal, or make a real gap far too wide: in one of our tests three times the measured one.", "The onsets share the error of HSE06's gap. In our tests on 44 magnetic insulators of 3d metals, HSE06 missed the measured gap, mostly an edge of absorption, by 0.7 eV on average, and was usually too wide.", "Coordinates of k are in the reciprocal axes of the conventional cell.", "The remaining notes are on the crystal's structure and ground state.", "Without spin–orbit coupling, the gap in r²SCAN+rVV10 of a compound of Pb, Bi or Po can be far wider than the real one, as it is in PbTe and Bi₂Te₃.", "With spin–orbit coupling a gap in r²SCAN+rVV10 is usually too narrow, so it needn't be nearer the real one than the gap without.", "r²SCAN+rVV10 can choose the wrong magnetic order, or give one to a crystal that really has none."], "caution": "Some of these results are doubtful; see the notes after them.", "structure": {"cell": {"a": 7.112, "b": 12.224, "c": 7.895, "beta": 107.1}, "sites": [["Tl", "2a", 0, 0, 0], ["Tl", "4g", 0, 0.3225, 0], ["Bi", "4h", 0, 0.166, 0.5], ["Cr", "2d", 0, 0.5, 0.5], ["Se", "4i", 0.2728, 0, 0.711], ["Se", "8j", 0.2141, 0.3511, 0.7]], "relaxed_in": "r²SCAN+rVV10", "starting_structure": "a calculated one from the Alexandria database"}, "values": {"refractive_index_at_long_wavelengths": 3.81, "electronic_permittivity": 14.5, "refractive_index_at_589_nm": 4.65, "refractive_index_at_589_nm_by_polarisation": {"at 30° from c": 4.6, "along b": 4.66, "at 47° from a": 4.7}, "birefringence_at_long_wavelengths": 0.132, "birefringence_at_589_nm": 0.104, "abbe_number": null, "onset_of_direct_absorption_at_1_per_μm_eV": 1.24, "onset_above_band_gap_eV": 0.57, "onset_of_direct_absorption_at_10_per_μm_eV": 1.7, "direct_absorption_at_589_nm_per_μm": 17, "efficiency_of_an_ideal_solar_cell_0.5_μm_thick_by_direct_absorption_percent": 13.4}, "ground_state": {"method": "r²SCAN+rVV10", "program": "dft", "energy_above_hull_meV_per_atom": 27, "magnetic_order": "ferromagnetic", "kind_of_order_is_decided_in_this_method": false}, "notes_on_the_results": {"notes": ["Every transition is moved up by 0.33 eV, which makes the least direct gap 1.20 eV, as in HSE06. The band gap in HSE06 is 0.66 eV, and without phonons nothing is absorbed between the two.", "The transition across r²SCAN+rVV10's least direct gap, at the zone-boundary point k = (0, 0, 0.5), is weak: its Kane energy 2|p|²/m is 0.97 eV, as a mean over polarisations. The first transition at that point whose mean Kane energy is 1 eV or more lies 1.05 eV higher.", "Some polarisation reaches 1 per μm at 1.20 eV, and at 1.29 eV all of them do, a spread of 0.09 eV. The first polarisation lies at 15° from a and the last along b, 90° apart.", "Up to 8 eV, the mean ε₂, smoothed by 0.1 eV, has a peak of 27 at 3.2 eV.", "Light of 589 nm lies above the direct gap, so the index there is the real part of a complex one, which we haven't tested and which can change fast with the wavelength. The mean index rises by 0.3947 from 656 to 486 nm, for an Abbe number of 9.3, which doesn't count, since the crystal absorbs at or near those wavelengths.", "Sunlight (AM1.5G) offers 61.1 mA/cm² above the band gap of 0.66 eV, of which a film 500 nm thick on a mirror, with no reflection at its front, absorbs 38.3 by direct transitions. With only the radiative loss of a perfect absorber with that gap, a film's efficiency would be 13.4%. With so indirect a gap a real film also absorbs with a phonon's help, as silicon does, and could be far more efficient.", "The remaining notes are on the crystal's structure and ground state.", "The magnetic order is undecided, since the lowest states are too close to rank with confidence.", "The gap depends on the order: in r²SCAN+rVV10 and on the same k-points, another state, with opposed spins and no net moment, has a gap that is 0.22 eV wider."]}, "run_times": {"this_property": ["HSE06 single point with band energies, 2 runs (12 atoms, 3×3×3 k-mesh, bands at 10 k-points, spin-polarised): 77 to 91 s each on 16 vCPUs (Intel Xeon).", "PBEsol+U single point, 6 runs (12 atoms, 8 k-points, spin-polarised): 8 to 12 s each on 4 vCPUs (Intel Xeon), summing to 64 s.", "PBEsol+U search for the lowest filling of the orbitals (12 atoms, 8 k-points, spin-polarised, light settings): 2.0 min on 4 vCPUs (Intel Xeon).", "r²SCAN+rVV10 single point with independent-particle optics (12 atoms, 192 k-points, 155 bands, k·p interpolation between the k-points, spin-polarised): 1.8 min on 16 vCPUs (Intel Xeon).", "r²SCAN+rVV10 single point with independent-particle optics (12 atoms, 192 k-points, 1 k-point for the optics, 24 empty bands, spin-polarised): 96 s on 16 vCPUs (Intel Xeon).", "Together these used 1.9 vCPU-hours."]}}